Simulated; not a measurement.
{"formula": "AuSbSe", "space_group": "Pm", "property": "relaxed structure and formation energy", "method": {"name": "r²SCAN", "program": "dft", "known_error": "On compounds other than oxides and halides in our tests, it missed measured formation enthalpies by 0.06 eV per atom and volumes by 1.6% on average. Its competing phases and elements may have used any of our builds. Put on one zero, their energies agreed within 0.13 meV per atom in nine of ten, but about one magnetic run in fifty ended in another state."}, "notes": ["A learned potential took the relaxation's first steps, and DFT finished it. No distortion of lower symmetry was looked for, except any that an order of spins or orbitals brings, so the crystal may be unstable against one.", "The values with spin–orbit coupling rest on a further run, with no atom moved. All the others leave it out.", "The hull is built from a list of measured and predicted phases of these elements, in the same method. Most of those were relaxed by a learned potential and then loosely by DFT, which in a few left the potential's cell as it was.", "In our tests the cohesive energies of 22 transition metals missed by 0.4 eV per atom on average, and a compound carries its elements' errors in proportion.", "The states at the Fermi level are averaged over about 0.1 eV.", "A label such as Au1 counts that element's sites, in the structure's order.", "The formation energy is relative to fcc Au, rhombohedral Sb and trigonal Se."], "values": {"formation_energy_eV_per_atom": -0.1, "energy_above_hull_meV_per_atom": 86, "cohesive_energy_eV_per_atom": 2.93, "band_gap_eV": 0.0, "states_at_fermi_level_per_eV_per_atom": 0.31, "unenhanced_sommerfeld_coefficient_mJ_per_K2_per_mol_of_atoms": 0.73, "density_g_per_cm3": 9.18, "volume_Å3_per_atom": 23.97, "magnetic_order": "none", "formation_energy_with_spin_orbit_eV_per_atom": -0.096, "band_gap_with_spin_orbit_eV": 0.0, "states_at_fermi_level_with_spin_orbit_per_eV_per_atom": 0.31, "dimensions_of_bonding": 3, "is_polar": true, "nearest_neighbours_Å": {"Au–Se": 2.59, "Au–Sb": 2.65}, "neighbours": {"Au1": "4 Se (1 at 2.59, 2 at 2.84 and 1 at 3.11 Å) and 2 Sb at 2.65 and 2.96 Å [AuSe₄, all to one side, with angles of 85, 97 and 164°]", "Au2": "2 Se at 2.62 and 3.16 Å and 4 Sb (1 at 2.65, 2 at 2.83 and 1 at 2.99 Å)", "Sb1": "4 Au (1 at 2.65, 2 at 2.83 and 1 at 2.96 Å) and 1 Se at 2.81 Å", "Sb2": "2 Au at 2.65 and 2.99 Å and 3 Se (1 at 2.72 and 2 at 2.87 Å) [SbSe₃, with angles of 92 and 156°]", "Se1": "2 Au at 2.59 and 3.11 Å and 3 Sb (1 at 2.81 and 2 at 2.87 Å) [SeAu₂Sb₃ square pyramid]", "Se2": "4 Au (1 at 2.62, 2 at 2.84 and 1 at 3.16 Å) and 1 Sb at 2.72 Å"}, "lowest_mixture_of_other_formulas": [{"formula": "Sb2Se3", "space_group": "Pnma", "share_of_atoms": 0.556, "formation_energy_eV_per_atom": -0.287, "structure_is_from": "the Materials Project"}, {"formula": "Au", "share_of_atoms": 0.278}, {"formula": "AuSb2", "space_group": "Pa-3", "share_of_atoms": 0.167, "formation_energy_eV_per_atom": -0.059, "structure_is_from": "the Materials Project"}], "energy_above_that_mixture_meV_per_atom": 69}, "structure": {"cell": {"a": 4.29, "b": 5.616, "c": 6.338, "beta": 109.63}, "sites": [["Au", "1a", 0, 0, 0], ["Au", "1b", 0.3374, 0.5, 0.6608], ["Sb", "1a", 0.3027, 0, 0.6973], ["Sb", "1b", 0.6336, 0.5, 0.3559], ["Se", "1a", 0.7343, 0, 0.3118], ["Se", "1b", 0.083, 0.5, 0.983]], "relaxed_in": "r²SCAN", "before_relaxation": {"source": "a calculated one from the Alexandria database", "space_group": "Pm", "cell": {"a": 4.308, "b": 5.601, "c": 6.413, "beta": 109.05}, "sites": [["Au", "1a", 0, 0, 0], ["Au", "1b", 0.3394, 0.5, 0.6558], ["Sb", "1a", 0.3037, 0, 0.6963], ["Sb", "1b", 0.6395, 0.5, 0.3496], ["Se", "1a", 0.7256, 0, 0.3095], ["Se", "1b", 0.0778, 0.5, 0.9762]]}}, "notes_on_the_results": {"notes": ["Through its 4 Se, Au1 shares edges with 2 Sb, and corners with 8 Au (Au–Se–Au 85 to 164°) and 4 Sb. Through its 2 Se, Au2 shares corners with 6 Au (Au–Se–Au 85 to 97°) and 2 Sb. Through its 1 Se, Sb1 shares corners with 2 Au and 2 Sb (Sb–Se–Sb 92°). Through its 3 Se, Sb2 shares edges with 2 Au, and corners with 4 Au and 4 Sb (Sb–Se–Sb 92 to 156°).", "The crystal lies 86 meV per atom above another structure of this formula, one built by analogy with a form of AuSbTe, in space group C2/c. That structure has a formation energy of −0.186 eV per atom and 25.7 Å³ per atom, and is listed with 12 atoms in its primitive cell. On its own mesh of k-points, that structure's gap is 0.4 eV in r²SCAN (a full calculation, which looks between those k-points, may find it up to 1 eV narrower, or closed).", "No lower state came from starting with parallel spins."]}, "run_times": {"relaxation_and_ground_state": ["The learned potential PET-MAD, first guess at the structure, which DFT may not use (6 atoms): 10 s on 4 vCPUs (Intel Xeon).", "r²SCAN single point, 5 runs (6 atoms): from 16 s (216 k-points, light settings) to 45 s (648 k-points) on 4 vCPUs (Intel Xeon), summing to 2.9 min.", "r²SCAN relaxation (6 atoms, 280 k-points, 7 steps): 29 s on 16 vCPUs (Intel Xeon).", "r²SCAN single point with band energies (6 atoms, 324 k-points, bands at 429 k-points): 20 s on 16 vCPUs (Intel Xeon).", "r²SCAN single point with density of states (6 atoms, 150 k-points, 1,200-point k-mesh for the density of states): 5 s on 16 vCPUs (AMD EPYC).", "r²SCAN+SOC single point with density of states (6 atoms, 150 k-points, 1,200-point k-mesh for the density of states): 77 s on 16 vCPUs (Intel Xeon).", "Together these used 47 vCPU-minutes."]}}